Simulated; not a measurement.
{"material": "amorphous Sn₅₄Mg₂₆Ga₂₀ oxide", "nominal_atomic_percent": {"Ga": 7.58, "Mg": 9.85, "O": 62.12, "Sn": 20.45}, "how_its_cells_were_made": "The learned potential PET-MAD-S 1.6 cooled 6 melts of about 102 atoms (starting temperature 3300 to 3600 K) at 72 to 79 K/ps, with its pressure corrected to DFT's, to 45% of their starting temperature, and then to 300 K in a few ps. VASP, in r²SCAN+rVV10 without spin, then relaxed each glass's atoms and volume at 0 K. Springs kept the hot anions from pairing. So fast a quench leaves more disorder than a real glass has, and the composition may really crystallise or unmix.", "cell": "Number 3 of 6. One cell's values scatter about the glass's.", "atoms_in_the_cell": {"Ga": 8, "Mg": 10, "O": 64, "Sn": 21}, "structure": {"method": "A learned potential's quench, last relaxed in r²SCAN+rVV10 by our DFT code.", "cubic_cell_side_angstrom": 10.821, "positions_angstrom": {"Ga": [[6.62, 7.12, 4.62], [1.03, 2.91, 8.17], [5.68, 1.82, 8.44], [0.86, 0.06, 7.5], [9.92, 2.59, 2.5], [10.48, 3.59, 5.43], [1.28, 5.09, 2.31], [7.49, 10.39, 2.72]], "Mg": [[8.11, 3.53, 7.63], [3.21, 10.57, 9.66], [10.23, 5.85, 7.72], [2.36, 2.97, 3.69], [9.19, 9.39, 5.38], [7.7, 4.48, 3.74], [7.43, 10.02, 10.55], [10.22, 9.55, 2.58], [1.7, 8.64, 4.73], [4.67, 9.03, 3.35]], "O": [[3.85, 4.59, 10.76], [2.52, 9.01, 2.9], [5.13, 6.94, 3.47], [8.58, 1.73, 7.04], [4.98, 0.79, 7.05], [9.91, 2.14, 4.38], [6.63, 0.95, 3.75], [6.22, 8.62, 0.36], [2.97, 4.82, 2.99], [2.07, 9.91, 6.31], [8.69, 6.86, 0.05], [8.61, 9.17, 1.54], [7.15, 9.33, 8.37], [4.08, 5.1, 5.94], [7.17, 0.48, 1.16], [8.21, 3.25, 2.23], [1.45, 6.0, 0.7], [9.47, 10.09, 9.89], [2.1, 0.93, 4.11], [1.49, 9.64, 8.83], [3.23, 2.28, 2.03], [0.55, 6.53, 9.18], [0.38, 8.67, 0.72], [6.82, 5.46, 5.39], [10.09, 10.27, 6.87], [1.64, 3.31, 9.98], [3.25, 9.08, 0.08], [10.3, 3.76, 7.31], [0.78, 6.63, 3.12], [5.56, 2.62, 0.91], [8.15, 6.54, 3.21], [6.45, 5.81, 1.04], [4.22, 1.47, 9.51], [6.04, 3.39, 7.61], [10.61, 8.62, 4.29], [7.36, 3.1, 5.23], [7.52, 10.4, 6.09], [6.65, 8.82, 3.28], [3.24, 6.93, 9.03], [7.18, 1.01, 9.35], [1.97, 1.57, 7.12], [0.44, 0.24, 1.94], [4.44, 0.04, 2.42], [0.72, 3.38, 2.39], [7.81, 3.63, 9.89], [1.46, 3.77, 5.18], [4.44, 9.91, 5.16], [5.96, 7.83, 6.33], [4.34, 9.25, 8.39], [8.23, 5.5, 8.11], [5.66, 3.98, 3.29], [9.64, 1.89, 0.69], [0.09, 1.29, 8.85], [4.26, 2.35, 4.77], [9.4, 7.82, 8.15], [0.29, 6.23, 6.03], [9.58, 4.75, 4.34], [3.96, 6.94, 1.08], [8.44, 7.57, 5.62], [2.17, 0.8, 0.16], [8.95, 10.64, 3.83], [6.13, 6.76, 9.08], [2.63, 7.4, 6.02], [1.98, 4.6, 7.86]], "Sn": [[4.7, 5.43, 2.2], [2.17, 5.33, 9.75], [8.58, 0.03, 8.04], [3.32, 0.74, 5.7], [8.15, 1.31, 5.07], [5.55, 3.9, 5.64], [10.17, 7.99, 9.97], [5.69, 9.76, 6.76], [4.71, 7.83, 10.16], [5.19, 1.96, 2.82], [9.97, 6.69, 4.39], [3.45, 2.65, 0.06], [7.4, 7.58, 1.68], [7.38, 5.53, 10.05], [2.61, 8.38, 7.72], [0.11, 0.59, 10.75], [2.19, 5.41, 6.02], [7.57, 2.3, 0.53], [2.13, 7.84, 1.29], [2.46, 0.26, 2.24], [7.54, 7.35, 7.51]]}}, "density": {"method": "The volume that VASP's r²SCAN+rVV10 gave after the learned potential's quench.", "known_error": "It was 4% from the measured density (root mean square) in 45 oxide glasses and dense films.", "g_per_cm3": 5.66}, "thermal_conductivity": {"method": "Calculated by the harmonic theory of Allen and Feldman, in r²SCAN+rVV10 without spin, by our plane-wave PAW DFT code. That relaxed the cell's atoms again at its volume, to 0.003 eV/Å, and found its force constants by perturbation theory, at 500 eV and Γ. They were interpolated to 4×4×4 wavevectors, with the long-ranged forces of the Born charges. A mode's diffusivity sums its couplings to the others by the heat flux, and we gave that sum's delta function a Gaussian's standard deviation of 1.1 meV, which is four spacings of the lower half of the modes. The modes have Bose–Einstein statistics, and the structure is frozen at every temperature. Anharmonicity, the long free paths of sound waves, any electrons' heat and a film's interfaces are left out.", "known_error": "It usually reads low, and it failed its check on films. For about 55 bulk oxide glasses at room temperature, it gave a median 0.8 of the measured value, and 0.65 to 1.1 for eight in ten. About a quarter of those were measured as diffusivities, which we multiplied by our own heat capacities. For 19 oxide and nitride films the median was 0.8 too, but that range was 0.5 to 1.6, and it predicted the changes between one laboratory's films no better than assuming none. In–Zn and In–Ga–Zn oxides read 0.45 to 0.75, and no oxide of Hf or Zr could be checked. Other temperatures are nearly unchecked, and the cold values can be much lower still, as Si₃N₄'s was at 100 K.", "at_300_k_w_per_m_k": 0.882, "along_x_y_and_z_at_300_k_w_per_m_k": [0.845, 0.913, 0.888], "by_temperature_w_per_m_k": {"100 K": 0.461, "150 K": 0.626, "200 K": 0.743, "250 K": 0.825, "300 K": 0.882, "400 K": 0.952, "500 K": 0.991, "600 K": 1.01}}, "dielectric_response": {"method": "Perturbation theory in r²SCAN+rVV10 by our DFT code, on a shifted 2×2×2 mesh, with the ions' part from the harmonic modes at Γ. One soft mode can dominate that part in a cell.", "known_error": "These weren't themselves checked against measurements. In 356 oxide cells both constants were a median 2% above those of a method in VASP, whose static constant erred by about 25% against measured oxides. That one was 1.6 to 1.8 times too high for five of nine films with much La or Zr, and only 0.4 to 0.6 of the four highest measured constants, those of Nb₂O₅, SrTa₂O₆, LaLuO₃ and a bismuth borate.", "electronic_dielectric_constant": 3.87, "static_dielectric_constant": 14.0, "mean_born_charges_e": {"Ga": 2.95, "Mg": 2.11, "O": -2.01, "Sn": 4.01}}, "run_times": ["r²SCAN+rVV10 relaxation, perturbation theory with a field and Allen–Feldman sums in our DFT code (103 atoms): 595 s on 16 vCPUs (AMD EPYC)."]}